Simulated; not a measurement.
{"formula": "SrAuSbSe3", "space_group": "P2_1/m", "property": "Mössbauer parameters", "of": {"nucleus": "121Sb"}, "method": {"name": "r²SCAN+rVV10", "program": "dft", "known_error": "In our tests its isomer shifts missed 16 measured ones by 0.5 mm/s on average, and its quadrupole couplings missed 83 measured ones of various elements, three of them Sb's, by 10% in the median."}, "notes": ["The parameters are for atoms at rest. Velocities are for the γ ray of 37.13 keV. The coupling is eQVzz, for the ground level's tabulated quadrupole moment Q of −543 mb (Stone, IAEA, INDC(NDS)-0833, 2021).", "The isomer shift is against InSb, from the density at the nucleus by a straight line that is fitted to the measured shifts of 16 sites. In our tests that line put InSb itself at +0.47 mm/s, and not at zero. How well it ranks similar crystals hasn't been tested.", "Spin–orbit coupling is left out, which can move the gradients at and beside Au and Sb. In our tests it moved some heavy elements' by next to nothing, and Bi's in Bi₂Se₃ by over half."], "caution": "The crystal's structure or ground state is in some doubt; see the notes after the results.", "structure": {"cell": {"a": 8.277, "b": 4.013, "c": 10.424, "beta": 118.37}, "sites": [["Sr", "2e", 0.2745, 0.25, 0.2517], ["Au", "2e", 0.1077, 0.25, 0.4987], ["Sb", "2e", 0.7431, 0.25, 0.1495], ["Se", "2e", 0.0658, 0.25, 0.903], ["Se", "2e", 0.5313, 0.25, 0.8651], ["Se", "2e", 0.6949, 0.25, 0.4983]], "relaxed_in": "r²SCAN+rVV10", "starting_structure": "a calculated one from the Alexandria database"}, "values": {"sites": {"Sb": {"isomer_shift_mm_per_s": -6.14, "quadrupole_coupling_mm_per_s": 6.02, "Vzz_1e21_V_per_m2": -13.7, "asymmetry": 0.15, "Vzz_axis": "at 19° to its shortest bond (to Se)"}}}, "ground_state": {"method": "r²SCAN+rVV10", "program": "dft", "energy_above_hull_meV_per_atom": 64, "magnetic_order": "none"}, "notes_on_the_results": {"notes": ["By Löwdin's projections, Sb's valence shell holds 1.87 s and 2.51 p electrons, of which the p orbital along the axis of Vzz holds 0.91 electrons, and the two across it 0.80 each on average. These counts move charge from anions to cations, so they compare only between sites with like neighbours, and to about 0.03 electron. In our tests an imbalance of under 0.2 electron followed the gradient poorly. In a few test crystals an s electron was worth about −19 mm/s of shift, and a p electron +1.", "The remaining notes are on the crystal's structure and ground state.", "The crystal's relaxation moved far from the starting structure."]}, "run_times": {"this_property": ["r²SCAN+rVV10 single point with electric field gradients, 2 runs (12 atoms): 18 s (280 k-points) and 31 s (630 k-points) on 16 vCPUs (AMD EPYC).", "r²SCAN+rVV10 single point (12 atoms, 280 k-points): 27 s on 16 vCPUs (AMD EPYC).", "Together these used 20 vCPU-minutes."]}}